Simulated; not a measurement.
{"formula": "Sc4HfAg", "space_group": "P4/mmm", "property": "electric field gradients and quadrupole couplings", "method": {"name": "r²SCAN", "program": "dft", "known_error": "In our tests on 74 crystals, none a known magnet or with a U, 83 quadrupole couplings lay typically 10% from the measured ones, but small ones can be far off, and in four salts with nearly degenerate d orbitals Fe's Mössbauer splittings were mostly 1.6 to 3 times too large."}, "notes": ["The gradients are for atoms at rest. Vzz is the tensor's principal value of largest size. A coupling is the size of eQVzz/h, for the isotope's tabulated quadrupole moment Q (Stone, IAEA, INDC(NDS)-0833, 2021). A site's number counts its element's sites in the structure's order.", "Spin–orbit coupling is left out, which can move the gradients at and beside Hf. In our tests it moved some heavy elements' by next to nothing, and Bi's in Bi₂Se₃ by over half.", "The gradients are those of the magnetic state, whose order, uneven filling of the orbitals or slight distortion can give a site a gradient or an asymmetry that the structure's symmetry forbids. Where it makes a site's atoms differ, the largest is given. An NQR line leaves out the hyperfine field of that order, which would split it."], "caution": "Some of these results are doubtful; see the notes after them.", "values": {"sites": {"Sc1": {"Vzz_1e21_V_per_m2": -0.43, "asymmetry": 0.0, "Vzz_axis": "along c", "isotope": "45Sc", "quadrupole_coupling_size_MHz": 2.3, "highest_NQR_line_MHz": 0.493}, "Sc2": {"Vzz_1e21_V_per_m2": -0.98, "asymmetry": 0.0, "Vzz_axis": "along c", "isotope": "45Sc", "quadrupole_coupling_size_MHz": 5.21, "highest_NQR_line_MHz": 1.12}, "Hf": {"Vzz_1e21_V_per_m2": 7.13, "asymmetry": 0.0, "isotope": "177Hf", "quadrupole_coupling_size_MHz": 581, "highest_NQR_line_MHz": 124}, "Ag": {"Vzz_1e21_V_per_m2": -2.81, "asymmetry": 0.0}}}, "structure": {"cell": {"a": 3.236, "c": 13.089}, "sites": [["Sc", "2g", 0, 0, 0.355], ["Sc", "2h", 0.5, 0.5, 0.1691], ["Hf", "1a", 0, 0, 0], ["Ag", "1d", 0.5, 0.5, 0.5]], "relaxed_in": "r²SCAN", "starting_structure": "a calculated one from the Alexandria database"}, "ground_state": {"method": "r²SCAN", "program": "dft", "energy_above_hull_meV_per_atom": 81, "magnetic_order": "antiferromagnetic"}, "notes_on_the_results": {"notes": ["At Hf and Ag, a coarser mesh of k-points may change the gradient by up to a quarter, or by 0.04 × 10²¹ V/m² where it is small.", "The remaining notes are on the crystal's structure and ground state.", "DFT often gives a metal weak moments that the real one lacks, so this one's may not be real."]}, "run_times": {"this_property": ["r²SCAN single point with electric field gradients, 2 runs (12 atoms, spin-polarised): 32 s (324 k-points) and 49 s (784 k-points) on 16 vCPUs (AMD EPYC)."]}}